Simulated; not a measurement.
{"film": "amorphous In–Zn oxide (In:Zn = 2:1)", "defect": "one added H", "method": "Plane-wave PAW DFT in VASP 6.6.1, with the potentials In_d, Ga_d_GW, Zn, O and H, at 450 eV, in a periodic amorphous cell of about 72 metal atoms, made self-consistent at the one k-point (¼, ¼, ¼). Each run begins with a rough one in PBEsol, which in a charged cell gives a BRMIX warning, as it starts from neutral atoms. Every run is a single point at a structure that r²SCAN relaxed in our DFT code, in a cell that a learned potential had quenched. A defect's structure is a minimum from a search about one site. It needn't be the lowest there, nor its charge the stable one. The cell has one defect for about 100 O, and a uniform background cancels any charge. Its O are matched to the perfect film's by the least movement, which also names any vacant site, and a distance from the defect is from the nearest of that site and its H. r²SCAN and LAK are meta-GGAs, and HSE06 is a screened hybrid. A quadrupole coupling, as NMR sees it, is C_Q = eQV_zz/h, where V_zz is the largest principal value in size of the electric field gradient at the nucleus, with the atoms at rest and no spin. η is that tensor's asymmetry, from 0 to 1, and near 1 the sign of C_Q means little. Q is 2.85783 for ²H, −25.58 for ¹⁷O, 772 for ¹¹⁵In, 107 for ⁷¹Ga and 122 for ⁶⁷Zn, in mb (Pyykkö, Mol. Phys. 116, 1328, 2018), the last good to 8%. The cores are frozen, so their polarisation is left out. The atoms described are any H, any hydroxyl's O, the nearest metal to any H on metal and, where electrons are trapped, the nearby metal or pair of metals whose spheres gain most s electrons in r²SCAN. Beside an H, those must also match the metals that hold the electrons in our DFT code. If that leaves no O or no metal, the most changed one is added, which is that within 4 Å whose 1s level the defect moves most, up or down. In, Ga and Zn count as bonded to O within 2.65, 2.35 and 2.5 Å, and to H within 2.45, 2.2 and 2.25, and H to O within 1.3.", "film's_making": "The film is modelled by 8 cubic, periodic and stoichiometric cells of 168 atoms, with no surface and no hydrogen of their own. A learned potential cooled each from a melt, at 30 K/ps from 1,900 to 700 K, at no pressure. Most compositions were cooled more slowly, but those like this one then tend to crystallise. r²SCAN relaxed the cells to zero pressure, though a cube keeps a shear stress of about 1 GPa, and aged them: it put a vacancy (neutral, and +2) or a proton at each O, or a hydride beside each metal atom, relaxed, undid that and relaxed again, and kept any form that was over 0.04 eV lower with no O–O or metal–metal bond. A wider search can still find lower ones. A sputtered or ALD film isn't made so, and its structure may differ.", "known_errors": "Against PySCF's r²SCAN with all electrons in 11 small molecules, the gradients at In, Ga and Zn were on average 10 to 12% too small with the usual potentials, and 2 to 4% with semicore ones, which free the next s and p shells. With either they were about 4% too small at O, and 3% too large at H. In four cells of amorphous InGaZnO₄, semicore potentials raised In's by 10%, Ga's by 9% and Zn's by 4%. No value here is corrected for that. In five defects' cells with the usual potentials, a cutoff of 600 eV or four k-points moved an element's in r²SCAN by under 1% on average. No larger cell was tried, and no second code has repeated a film.", "lab_check": "Against seven measured couplings of Zn, Ga and O in crystalline oxides and hydroxides, r²SCAN's median miss was 20%, which misses our bar of 15%, LAK's 20% and HSE06's 18%. r²SCAN's were 20 to 26% too small at three Ga, 43% at the one Zn, and up to 17% too large at three O. With semicore potentials, which we tried afterwards, its median miss was 18%. We found none at In or H, or in a film.", "series": "Quadrupole couplings: added H atoms in amorphous In–Zn oxide (In:Zn = 2:1)", "cell": {"name": "cell 7, site 78", "atoms_with_no_defect": "In48 Zn24 O96", "side_Å": 13.01, "film's_density_g/cm³": 6.48}, "charge": "−1", "hydrogen_is": "H on metal", "atoms_within_4_Å_of_the_defect_or_described_below,_by_their_numbers_in_this_cell,_xyz_in_Å": "H 168: 0.00 0.00 0.00; In 29: -0.31 -0.08 1.85; In 32: 1.75 -0.97 -0.34; O 148: -1.39 1.19 -1.47; O 106: 1.81 -0.06 1.67; Zn 53: -2.47 -0.04 -0.51; Zn 68: 2.14 1.68 0.64; O 77: -2.41 -0.11 1.42; O 143: 1.17 -1.07 -2.31; O 78: 0.58 -2.69 0.67; O 154: -1.83 -1.55 -1.57; In 47: -0.70 -0.18 -2.88; Zn 55: -0.89 2.79 -0.66; O 144: 0.82 3.04 0.45; O 156: 3.19 0.64 -0.69; O 127: -0.66 1.69 2.99; In 7: -1.01 -3.37 -0.61; O 136: -0.61 -1.75 3.13", "about_this_form": ["This form came from a search for H on metal, which usually isn't the lowest at this charge: in r²SCAN a hydroxyl beside a metal–metal bond is often lower."], "nuclei": [{"nucleus": "²H of atom 168", "is": "an H on metal", "neighbours_(and_how_many_O_each_metal_has)": "In at 1.87 Å (4 O), In at 2.03 Å (5 O); nearest O at 2.34 and 2.46 Å", "C_Q_MHz": {"r²SCAN": 0.034, "LAK": 0.036, "HSE06": 0.036}, "η": {"r²SCAN": 0.72, "LAK": 0.75, "HSE06": 0.67}}, {"nucleus": "¹⁷O of atom 148", "is": "the most changed O within 4 Å", "neighbours_(and_how_many_O_each_metal_has)": "Zn at 1.86 Å (4 O), Zn at 1.90 Å (4 O), In at 2.09 Å (6 O)", "from_the_defect_Å": 2.34, "in_the_perfect_film": "Zn at 1.90 Å (4 O), Zn at 1.97 Å (4 O), In at 2.19 Å (6 O)", "moved_from_there_Å": 0.93, "in_the_perfect_film_in_r²SCAN": {"C_Q_MHz": -2.05, "η": 0.46}, "C_Q_MHz": {"r²SCAN": 5.26, "LAK": 5.09, "HSE06": 5.46}, "η": {"r²SCAN": 0.52, "LAK": 0.48, "HSE06": 0.55}}, {"nucleus": "¹¹⁵In of atom 29", "is": "the nearest metal to an H on metal", "neighbours": "O at 2.12, 2.13, 2.14 and 2.14 Å; H at 1.87 Å; nearest metal In at 3.13 Å", "from_the_defect_Å": 1.87, "in_the_perfect_film": "O at 2.00, 2.06, 2.13 and 2.14 Å; nearest metal Zn at 3.17 Å", "moved_from_there_Å": 0.12, "in_the_perfect_film_in_r²SCAN": {"C_Q_MHz": -352, "η": 0.5}, "C_Q_MHz": {"r²SCAN": 165, "LAK": 165, "HSE06": 174}, "η": {"r²SCAN": 0.83, "LAK": 0.81, "HSE06": 0.86}}], "other_atoms_within_4_Å": {"columns": "the atom (and its neighbours), its distance from the defect in Å, C_Q in MHz in the perfect film in r²SCAN, the same here in r²SCAN, LAK and HSE06, and η here in r²SCAN", "rows": ["In 32 (5 O and 1 H, was 5 O) 2.03 -212 133 132 139 0.63", "O 106 (In2Zn2, was In2Zn) 2.47 -2.93 2.14 2.05 2.14 0.59", "Zn 53 (4 O) 2.52 16.0 -17.4 -17.6 -18.2 0.90", "Zn 68 (4 O) 2.79 -21.6 -21.4 -21.7 -22.4 0.45", "O 77 (In2Zn2) 2.80 -2.36 1.57 1.40 1.68 0.82", "O 143 (In3) 2.80 4.17 4.21 3.83 4.48 0.57", "O 78 (In3Zn) 2.83 1.37 -1.11 -1.06 -1.10 0.84", "O 154 (In2Zn2) 2.87 -1.91 -1.68 -1.64 -1.77 0.46", "In 47 (6 O) 2.97 -141 202 200 214 0.79", "Zn 55 (4 O) 3.00 34.1 32.3 32.9 32.8 0.83", "O 144 (In2Zn2) 3.18 -1.27 -1.04 -0.93 -1.05 0.93", "O 156 (In2Zn2) 3.33 2.38 2.52 2.51 2.58 0.70", "O 127 (In4) 3.50 1.14 1.33 1.26 1.39 0.81", "In 7 (6 O) 3.57 176 158 156 163 0.64", "O 136 (In2Zn2) 3.64 -1.64 -1.89 -1.78 -2.02 0.34"]}, "run_times": ["r²SCAN ground state, with core levels and field gradients, in VASP, 2 runs (168 to 169 atoms): 639 to 932 s each on 16 vCPUs (AMD EPYC).", "LAK ground state, with core levels and field gradients, in VASP (169 atoms): 1,038 s on 16 vCPUs (AMD EPYC).", "HSE06 ground state, with core levels and field gradients, in VASP (169 atoms): 2,008 s on 16 vCPUs (AMD EPYC)."]}